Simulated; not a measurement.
{"formula": "Rb2ThUN4", "space_group": "P2/m", "property": "Bader charges", "method": {"name": "r²SCAN, with Bader's analysis of the density", "program": "our DFT code", "known_error": "In our tests on over 100 crystals, our DFT code's and VASP's mean charges of an element differed by 0.01 e in the median, and by about 0.3 e at most, in perchlorates, where our DFT code's match a calculation with all the electrons."}, "notes": ["A Bader charge is not an oxidation state: in a salt it's usually smaller, and in an alloy it also counts how the atoms share the space.", "Our own script averages the atoms' charges, and gives any maximum of the density on a bond between two like atoms of a non-metal or metalloid to those atoms.", "The values leave out spin–orbit coupling.", "The remaining notes are on the crystal's structure and ground state.", "In our tests against measurement, r²SCAN bound U₂N₃ too strongly, by 0.12 to 0.15 eV per atom, though it had UN's formation energy right.", "The gap in r²SCAN is typically 20 to 30% too narrow, by our tests.", "With spin–orbit coupling a gap in r²SCAN is usually too narrow, so it needn't be nearer the real one than the gap without."], "values": {"mean_charges_e": {"Rb": 0.76, "Th": 2.38, "U": 2.47, "N": -1.59}, "mean_basin_volumes_Å3": {"Rb": 25.1, "Th": 19.9, "U": 16.3, "N": 16.7}}, "structure": {"cell": {"a": 6.253, "b": 3.648, "c": 7.027, "beta": 107.17}, "sites": [["Rb", "1a", 0, 0, 0], ["Rb", "1e", 0.5, 0.5, 0], ["Th", "1f", 0, 0.5, 0.5], ["U", "1g", 0.5, 0, 0.5], ["N", "2m", 0.2532, 0, 0.6531], ["N", "2n", 0.3, 0.5, 0.3449]], "relaxed_in": "r²SCAN", "starting_structure": "a calculated one from the Alexandria database"}, "ground_state": {"method": "r²SCAN", "program": "our DFT code", "energy_above_hull_meV_per_atom": 1, "magnetic_order": "none"}, "run_times": {"this_property": ["Our DFT code, r²SCAN single point with Bader charges (8 atoms, 240 k-points): 47 s on 4 vCPUs (Intel Xeon)."]}}